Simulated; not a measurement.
{"material": "amorphous SiO₂/largely crystalline HfO₂ with an oxide layer of 75% Nb and 25% Sr", "family": "dipole layers between amorphous silica and largely crystalline hafnia", "design": {"dopant": "Sr", "codopant": "Nb", "share": 75}, "added_cations_1e14_per_cm2": {"Nb": 5.44, "Sr": 1.81}, "method": "Learned potentials made this structure. NEP89 quenched the two films, and PET-MAD relaxed them, and then, with every mass set to 25 u, melted the middle of the stack at 5000 K, held it at 3200 K for 4.5 ps, cooled it to 1400 K in 9 ps and then to 100 K, and relaxed it. r²SCAN at 500 eV (PAW, Γ point, dipole correction) then relaxed it for up to 12 steps, towards 0.12 eV/Å. Atoms tagged 0 stayed where the potentials put them, and those tagged 2 moved as one body. The undoped stacks' and crystalline oxides' values were calculated beforehand in the DFT code, with the same PAW files. A threshold shift is the vacuum step of a blank, which is the same stack with a layer of HfO₂, less this stack's.", "check_against_measurements": "This method missed its check: for six elements, differences between mean shifts were 0.32 V off, where 0.25 was allowed and predicting no change gives 0.44. That supports a large change's direction, and not its size. The other quantities are unchecked. No measured shift was compared for Nb. Measured with Sr alone, in other stacks: the most negative of five caps of unknown dose (Kirsch et al., Applied Physics Letters, 2008), whose shifts were 0.25 to 0.6 V in size (Sivasubramani et al., VLSI Symposium 2007).", "limits": "There is no silicon channel, gate metal or fixed charge, and the layer was put at the interface by hand. The potentials have no explicit long-range electrostatics. PET-MAD's energies favour large dipoles more than r²SCAN's do, so it probably exaggerates differences between layers. The slab's free faces can set its gap. The melt's height is fixed by an assumed volume for each oxide, which the added thickness mostly repeats.", "note": "This is one small glass. Its step scatters from glass to glass by 0.6 to 1.2 V, depending on the layer, so only the mean of many is a prediction. A state's shares are as the DFT code divides it among the atoms, and another division would give other shares.", "zero_of_the_shifts": "The blank only adds HfO₂ to HfO₂, which should shift nothing, yet its vacuum step lies 0.26 ± 0.05 V from that of the stack with no layer, for an unknown cause. So the zero of these shifts is unsure by about that much, and those from the blank were mostly more negative than the measured ones.", "threshold_shift_of_all_cells_V": {"mean": -0.516, "standard_error": 0.071, "cells": 128, "mean_from_the_stack_with_no_layer": -0.252}, "r2SCAN": {"vacuum_step_hafnia_less_silica_eV": -0.943, "slab_gap_eV": 2.939, "highest_filled_state_shares": {"O": 0.95, "Si": 0.0, "Hf": 0.04, "Sr": 0.0, "Nb": 0.0}, "lowest_empty_state_shares": {"O": 0.33, "Si": 0.0, "Hf": 0.08, "Sr": 0.0, "Nb": 0.59}, "threshold_shift_V": -0.44, "largest_force_left_eV_per_angstrom": 0.066, "dopants": {"Nb": {"effective_coordination_number": 5.18, "oxygen_bond_angstrom": 1.946, "share_of_its_oxygens_on_Si": 0.25, "share_of_its_oxygens_on_Hf": 0.64}, "Sr": {"effective_coordination_number": 6.65, "oxygen_bond_angstrom": 2.639, "share_of_its_oxygens_on_Si": 0.07, "share_of_its_oxygens_on_Hf": 0.86}}, "Si_O_Si_bridges": 45, "oxygens_on_one_Si": 7, "O_O_bonds": 0}, "structure_from_the_learned_potentials": {"cell_angstrom": [10.5, 10.5, 30.0], "elements": "O O O O O O O O Si O Si O O O Si O Si O O Si O Si O O Si Si Si O O O Si O O O Si O Si O O O Si O O O O O O O O Si Si Si Si O Si O O O O Si O O Si O Si O Si O O O Si Si Hf O O Hf Hf O O O O Hf O O O O O Hf O Hf O O O O Hf O O Hf O Hf O Hf O O O O O O Hf O O O O Hf Hf Hf O Hf O O Hf O O O Hf O Hf O O O Hf Hf O O Hf O Hf O O O Hf O Hf O Sr O Nb O O O O O O O O Sr O Nb Nb Nb Nb O Nb O O O O O O", "tags": "0010101011011011001010000001111001010101011010001010001011110011101010112121222212122121111211212112121222112222121121221121221221221121111212111111111111111111111111111", "positions_angstrom": [[5.346, 7.885, 5.714], [6.791, 5.822, 6.115], [5.811, 0.2, 10.104], [0.037, 2.566, 6.93], [6.419, 6.576, 12.157], [3.437, 4.273, 8.349], [8.695, 5.259, 12.362], [1.665, 0.792, 5.962], [3.65, 8.648, 11.566], [7.359, 2.071, 10.758], [1.586, 2.216, 6.724], [7.285, 5.054, 10.12], [9.89, 8.169, 10.666], [2.336, 8.826, 7.46], [7.327, 0.713, 9.77], [1.951, 3.498, 10.35], [7.77, 0.373, 6.562], [4.191, 5.452, 6.09], [6.342, 3.996, 12.29], [1.474, 7.513, 7.937], [5.129, 1.665, 12.177], [8.383, 5.905, 6.384], [7.542, 0.557, 8.158], [5.347, 9.317, 7.91], [9.937, 8.491, 6.174], [5.214, 8.133, 9.025], [2.143, 9.734, 6.099], [0.339, 3.797, 12.392], [5.198, 8.901, 12.176], [3.939, 8.175, 10.011], [9.139, 9.381, 11.453], [5.153, 6.782, 8.11], [8.458, 3.424, 8.249], [2.863, 4.278, 12.812], [2.932, 2.97, 9.164], [3.41, 10.371, 11.311], [5.375, 6.476, 6.512], [7.848, 8.779, 12.228], [8.534, 5.994, 8.009], [9.269, 9.34, 16.138], [9.028, 3.075, 6.751], [7.231, 1.933, 13.567], [9.863, 4.821, 10.048], [8.937, 9.77, 6.263], [0.692, 6.269, 11.847], [9.098, 7.178, 5.637], [3.725, 9.862, 5.658], [1.899, 6.135, 7.157], [8.58, 10.387, 10.336], [8.52, 4.809, 9.119], [6.491, 8.118, 11.644], [2.922, 4.879, 6.918], [5.168, 9.394, 6.282], [10.449, 7.977, 7.628], [6.629, 1.918, 15.09], [0.84, 8.941, 5.395], [6.524, 8.075, 10.004], [0.659, 0.826, 14.451], [1.839, 8.716, 11.576], [1.869, 3.335, 11.954], [6.382, 10.398, 5.849], [2.355, 1.893, 8.11], [0.871, 7.592, 10.89], [4.093, 2.129, 9.89], [6.563, 2.4, 12.169], [8.192, 1.866, 6.054], [4.566, 0.928, 10.864], [2.261, 3.598, 6.126], [1.528, 7.146, 9.499], [8.988, 4.465, 5.899], [10.119, 5.057, 11.627], [7.177, 5.24, 11.727], [3.972, 2.475, 24.18], [10.228, 10.051, 12.414], [2.683, 4.228, 24.55], [5.564, 7.565, 18.523], [1.307, 4.226, 23.08], [0.184, 9.477, 22.784], [7.964, 5.97, 22.59], [7.959, 9.472, 22.589], [6.646, 4.387, 20.848], [3.969, 9.475, 24.181], [6.983, 7.682, 20.942], [5.438, 5.976, 22.782], [5.123, 7.725, 24.601], [4.762, 4.148, 17.175], [2.711, 9.475, 22.598], [7.853, 5.941, 20.476], [1.76, 5.711, 18.513], [8.405, 2.74, 17.6], [4.992, 2.167, 15.246], [7.929, 7.724, 24.542], [6.718, 0.691, 20.918], [7.378, 3.072, 15.92], [1.306, 7.728, 23.082], [9.681, 5.849, 19.817], [2.678, 0.725, 24.552], [3.416, 9.286, 20.613], [1.734, 7.725, 20.859], [3.974, 5.975, 24.178], [9.58, 9.895, 20.335], [6.558, 4.226, 23.075], [7.901, 8.383, 18.608], [10.369, 7.728, 24.605], [5.125, 4.225, 24.603], [2.681, 7.728, 24.553], [1.5, 4.318, 20.909], [4.238, 5.845, 18.765], [9.217, 9.475, 24.173], [2.714, 5.979, 22.597], [0.187, 2.477, 22.784], [5.433, 9.477, 22.785], [2.372, 1.002, 16.496], [9.219, 2.476, 24.174], [3.235, 9.572, 17.016], [10.47, 1.075, 19.717], [5.12, 0.726, 24.605], [2.799, 2.463, 20.487], [7.927, 0.728, 24.538], [10.368, 0.726, 24.602], [3.305, 5.577, 16.847], [2.735, 9.706, 13.914], [7.93, 4.228, 24.551], [6.696, 5.811, 18.764], [6.55, 0.727, 23.073], [7.961, 2.484, 22.59], [7.684, 9.533, 20.355], [0.19, 5.978, 22.789], [10.372, 4.224, 24.604], [1.484, 0.837, 20.99], [1.304, 0.726, 23.08], [9.219, 5.974, 24.176], [0.297, 0.031, 18.126], [5.436, 9.421, 19.361], [6.553, 7.727, 23.072], [2.596, 9.422, 18.837], [2.839, 6.028, 20.417], [1.865, 6.002, 15.136], [4.679, 0.545, 17.38], [2.712, 2.473, 22.598], [0.297, 4.326, 19.063], [5.435, 2.477, 22.784], [5.579, 1.008, 19.227], [7.576, 0.467, 18.392], [0.263, 8.11, 18.785], [9.69, 1.649, 16.524], [0.326, 0.062, 16.187], [4.063, 4.207, 20.63], [9.736, 4.223, 17.335], [1.409, 2.545, 19.028], [9.359, 2.744, 19.486], [6.244, 8.403, 16.717], [3.446, 7.24, 12.523], [3.91, 7.634, 17.152], [4.11, 2.535, 18.815], [0.304, 3.431, 15.185], [2.461, 3.66, 16.336], [1.592, 0.027, 12.884], [5.398, 4.269, 19.224], [3.115, 5.909, 13.78], [7.595, 9.618, 16.961], [4.3, 7.51, 20.476], [3.818, 2.35, 16.733], [4.409, 5.741, 15.02], [1.434, 9.011, 16.335], [6.979, 0.454, 15.715], [4.043, 0.779, 20.605], [2.073, 1.827, 12.404], [6.581, 2.825, 18.682]]}, "structure_after_r2SCAN": {"cell_angstrom": [10.5, 10.5, 30.0], "elements": "O O O O O O O O Si O Si O O O Si O Si O O Si O Si O O Si Si Si O O O Si O O O Si O Si O O O Si O O O O O O O O Si Si Si Si O Si O O O O Si O O Si O Si O Si O O O Si Si Hf O O Hf Hf O O O O Hf O O O O O Hf O Hf O O O O Hf O O Hf O Hf O Hf O O O O O O Hf O O O O Hf Hf Hf O Hf O O Hf O O O Hf O Hf O O O Hf Hf O O Hf O Hf O O O Hf O Hf O Sr O Nb O O O O O O O O Sr O Nb Nb Nb Nb O Nb O O O O O O", "tags": "0010101011011011001010000001111001010101011010001010001011110011101010112121222212122121111211212112121222112222121121221121221221221121111212111111111111111111111111111", "positions_angstrom": [[5.346, 7.885, 5.714], [6.791, 5.822, 6.115], [5.818, 0.209, 10.08], [0.037, 2.566, 6.93], [6.375, 6.533, 12.129], [3.437, 4.273, 8.349], [8.721, 5.345, 12.34], [1.665, 0.792, 5.962], [3.669, 8.655, 11.607], [7.38, 2.105, 10.64], [1.586, 2.216, 6.724], [7.286, 5.025, 10.129], [9.906, 8.16, 10.624], [2.336, 8.826, 7.46], [7.337, 0.705, 9.752], [1.896, 3.534, 10.274], [7.77, 0.373, 6.562], [4.191, 5.452, 6.09], [6.484, 3.931, 12.36], [1.474, 7.513, 7.937], [5.241, 1.643, 12.181], [8.383, 5.905, 6.384], [7.542, 0.557, 8.158], [5.347, 9.317, 7.91], [9.937, 8.491, 6.174], [5.214, 8.133, 9.025], [2.143, 9.734, 6.099], [0.35, 3.807, 12.363], [5.231, 8.897, 12.188], [3.962, 8.179, 10.032], [9.151, 9.349, 11.442], [5.153, 6.782, 8.11], [8.458, 3.424, 8.249], [2.906, 4.187, 12.739], [2.932, 2.97, 9.164], [3.446, 10.386, 11.256], [5.375, 6.476, 6.512], [7.881, 8.704, 12.218], [8.534, 5.994, 8.009], [10.008, 9.1, 16.004], [9.028, 3.075, 6.751], [7.585, 1.736, 13.316], [9.865, 4.829, 10.042], [8.937, 9.77, 6.263], [0.714, 6.275, 11.828], [9.098, 7.178, 5.637], [3.725, 9.862, 5.658], [1.899, 6.135, 7.157], [8.569, 10.372, 10.355], [8.52, 4.809, 9.119], [6.5, 8.085, 11.636], [2.922, 4.879, 6.918], [5.168, 9.394, 6.282], [10.449, 7.977, 7.628], [7.284, 1.664, 14.915], [0.84, 8.941, 5.395], [6.536, 8.073, 9.995], [0.982, 0.735, 14.372], [1.861, 8.701, 11.474], [1.849, 3.326, 11.866], [6.382, 10.398, 5.849], [2.355, 1.893, 8.11], [0.88, 7.572, 10.85], [4.091, 2.177, 9.943], [6.696, 2.348, 12.116], [8.192, 1.866, 6.054], [4.608, 0.953, 10.868], [2.261, 3.598, 6.126], [1.542, 7.1, 9.476], [8.988, 4.465, 5.899], [10.132, 5.079, 11.62], [7.204, 5.223, 11.74], [4.69, 2.26, 24.005], [10.262, 10.031, 12.382], [3.401, 4.013, 24.375], [6.263, 7.345, 18.349], [2.025, 4.011, 22.905], [0.903, 9.262, 22.608], [8.682, 5.755, 22.414], [8.677, 9.256, 22.414], [7.346, 4.172, 20.66], [4.687, 9.26, 24.005], [7.702, 7.469, 20.766], [6.156, 5.76, 22.607], [5.841, 7.51, 24.426], [5.423, 3.936, 16.969], [3.429, 9.26, 22.422], [8.552, 5.732, 20.309], [2.435, 5.498, 18.352], [9.072, 2.504, 17.466], [5.662, 1.945, 15.149], [8.647, 7.508, 24.366], [7.424, 0.483, 20.742], [8.152, 2.771, 15.691], [2.024, 7.512, 22.907], [10.378, 5.634, 19.669], [3.396, 0.51, 24.376], [4.161, 9.057, 20.464], [2.45, 7.508, 20.696], [4.693, 5.76, 24.003], [10.278, 9.731, 20.178], [7.276, 4.011, 22.9], [8.652, 8.196, 18.44], [11.088, 7.512, 24.43], [5.843, 4.01, 24.427], [3.399, 7.513, 24.378], [2.203, 4.094, 20.729], [4.913, 5.613, 18.588], [9.936, 9.26, 23.998], [3.433, 5.764, 22.421], [0.905, 2.262, 22.609], [6.152, 9.262, 22.61], [3.027, 0.724, 16.275], [9.937, 2.261, 23.998], [3.939, 9.321, 16.878], [11.187, 0.866, 19.505], [5.839, 0.511, 24.429], [3.49, 2.244, 20.318], [8.646, 0.512, 24.362], [11.086, 0.511, 24.426], [3.937, 5.345, 16.689], [2.874, 9.564, 13.617], [8.648, 4.013, 24.375], [7.385, 5.606, 18.603], [7.269, 0.512, 22.897], [8.679, 2.269, 22.414], [8.397, 9.328, 20.189], [0.908, 5.763, 22.614], [11.09, 4.009, 24.428], [2.172, 0.637, 20.804], [2.022, 0.511, 22.905], [9.937, 5.759, 24.0], [1.088, -0.287, 18.006], [6.162, 9.196, 19.215], [7.271, 7.512, 22.896], [3.342, 9.17, 18.695], [3.526, 5.815, 20.25], [2.288, 5.81, 15.152], [5.328, 0.346, 17.246], [3.431, 2.258, 22.423], [0.967, 4.1, 18.906], [6.153, 2.262, 22.609], [6.275, 0.79, 19.066], [8.253, 0.263, 18.194], [0.939, 7.842, 18.614], [10.443, 1.383, 16.609], [1.099, -0.17, 16.088], [4.767, 3.995, 20.479], [10.372, 4.021, 17.201], [2.12, 2.336, 18.833], [10.054, 2.544, 19.349], [6.958, 8.184, 16.569], [3.474, 7.199, 12.49], [4.625, 7.397, 16.973], [4.808, 2.345, 18.663], [0.872, 3.24, 15.083], [3.098, 3.416, 16.196], [1.662, -0.03, 12.712], [6.088, 4.068, 19.076], [3.388, 5.787, 13.689], [8.327, 9.392, 16.777], [5.02, 7.268, 20.302], [4.486, 2.149, 16.607], [4.82, 5.558, 14.77], [2.155, 8.731, 16.208], [7.674, 0.195, 15.487], [4.744, 0.566, 20.434], [2.033, 1.803, 12.24], [7.249, 2.614, 18.498]]}, "run_times": ["melt and quench of 2 cells with the learned potential PET-MAD, 64 runs (169 atoms): 2,205 to 4,944 s each on 4 vCPUs (AMD EPYC, Intel Xeon).", "r²SCAN relaxation, 128 runs (169 atoms): 111 to 1,099 s each on 16 vCPUs (AMD EPYC, Intel Xeon).", "HSE06 single point, 4 runs (169 atoms): 455 to 618 s each on 16 vCPUs (AMD EPYC)."]}